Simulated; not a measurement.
{"formula": "Ag2Sc2NpS6", "space_group": "C2/m", "property": "orbital make-up of the electronic states", "method": {"name": "r²SCAN, with Löwdin's projections of the states", "program": "our DFT code", "known_error": "In our tests on 61 crystals, our DFT code and VASP agreed within 0.05 eV on a centre and 1 point on a share nine times in ten, but another choice of orbitals often changes a share by 10 to 60% of itself, and typically moves a centre by 0.1 eV, or by 0.3 for an early metal's d and 0.7 for a metal's p."}, "notes": ["Our DFT code projects the states on free atoms' orbitals, made orthogonal by Löwdin's method, and our own script averages over energy, so counts and shares are approximate.", "A shell's centre is the mean energy of the middle 80% of its filled states, over all its element's atoms, and its marks are the means around their 10% and 90% points. Its count includes its share of the bonds, so a formally empty shell has one too.", "In reality the 5f states of Np are much changed by spin–orbit coupling and by correlation, which are left out, so their figures are only a rough guide.", "The shares of the highest filled and the lowest empty state are means over any states that are degenerate with them. Those within 0.3 eV can differ, since a flatter band nearby can outweigh that state.", "The rest of the states lies in shells that aren't named, such as most elements' outer s, or in no orbital, as between the atoms. Most metals' empty p shells aren't projected on, so their neighbours' counts and shares take in part of that weight.", "The d shells of Sc and Np are wide enough to take in part of the neighbours' states, so their weight in the filled states can be too high.", "The remaining notes are on the crystal's structure and ground state.", "A partly filled 5f shell has several states in r²SCAN, and a calculation can end in one that is up to 0.1 eV per atom above the lowest, with another gap and another ranking of the magnetic orders.", "The ground state's moments on neptunium are the spins alone, without the orbital moments that spin–orbit coupling brings. The real moments on neptunium, and their order, may be quite different, or they may vanish.", "r²SCAN puts the filled 5f levels of neptunium too high and the empty ones too low, so the real gap may be much wider than r²SCAN's.", "r²SCAN can choose the wrong magnetic order, or give one to a crystal that really has none."], "values": {"filled_shells": {"Ag 4d": {"electrons_per_atom": 9.8, "centre_eV": -3.25, "lower_mark_eV": -4.3, "upper_mark_eV": -1.5}, "Sc 3d": {"electrons_per_atom": 1.6, "centre_eV": null, "lower_mark_eV": null, "upper_mark_eV": -1.0}, "Np 6d": {"electrons_per_atom": 2.4, "centre_eV": null, "lower_mark_eV": null, "upper_mark_eV": -1.8}, "Np 5f": {"electrons_per_atom": 4.0, "centre_eV": -0.66, "lower_mark_eV": -2.1, "upper_mark_eV": -0.2}, "S 3p": {"electrons_per_atom": 4.7, "centre_eV": -2.51, "lower_mark_eV": -4.3, "upper_mark_eV": -0.9}}, "shares_within_0.3_eV_of_the_valence_band_top_percent": {"Np 5f": 63, "S 3p": 26, "Ag 4d": 6, "Sc 3d": 3, "the rest": 2}, "shares_within_0.3_eV_of_the_conduction_band_bottom_percent": {"Np 5f": 71, "Sc 3d": 15, "S 3p": 9, "Ag 4d": 1, "the rest": 4}, "shares_of_the_highest_filled_state_percent": {"S 3p": 58, "Np 5f": 21, "Ag 4d": 15, "Sc 3d": 2, "Np 6d": 1, "the rest": 3}, "shares_of_the_lowest_empty_state_percent": {"Np 5f": 75, "Sc 3d": 17, "S 3p": 4, "the rest": 3}}, "structure": {"cell": {"a": 6.622, "b": 11.575, "c": 6.473, "beta": 100.54}, "sites": [["Ag", "4g", 0, 0.1288, 0], ["Sc", "4h", 0, 0.3346, 0.5], ["Np", "2c", 0, 0, 0.5], ["S", "4i", 0.3026, 0, 0.2756], ["S", "8j", 0.2102, 0.174, 0.722]], "relaxed_in": "r²SCAN", "starting_structure": "a calculated one from the Alexandria database"}, "ground_state": {"method": "r²SCAN", "program": "our DFT code", "energy_above_hull_meV_per_atom": 21, "magnetic_order": "antiferromagnetic"}, "notes_on_the_results": {"notes": ["Part of Sc 3d lies far down, among the s bands, which pull its lower mark down to −9.1 eV, and can pull its centre too, which comes out at −2.87 eV, so neither is given as a value.", "Part of Np 6d lies far down, among the s bands, which pull its lower mark down to −12.4 eV, and can pull its centre too, which comes out at −4.74 eV, so neither is given as a value.", "Energies are from the valence-band top, and states are counted down to −12 eV, or −17 for Sc 3d, Np 6d and S 3p. A shell may have gaps between its marks, so its centre is a mean and needn't be a level. Weight in a distant band can pull a mark far out, and the centre too."]}, "run_times": {"this_property": ["Our DFT code, r²SCAN single point with density of states (22 atoms, 36 k-points, 441-point k-mesh for the density of states, spin-polarised): 1.9 min on 16 vCPUs (Intel Xeon)."]}}